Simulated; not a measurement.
{"formula": "K2Hg2Br5", "space_group": "C2/m", "property": "relaxed structure and formation energy", "method": {"name": "r²SCAN+rVV10", "program": "dft"}, "notes": ["A learned potential took the relaxation's first steps, and DFT finished it. No distortion of lower symmetry was looked for, except any that an order of spins or orbitals brings, so the crystal may be unstable against one.", "The values with spin–orbit coupling rest on a further run, with no atom moved. All the others leave it out.", "The hull is built from a list of measured and predicted phases of these elements, in the same method. Most of those were relaxed by a learned potential and then loosely by DFT, which in a few left the potential's cell as it was.", "The states at the Fermi level are averaged over about 0.1 eV.", "A label such as Br1 counts that element's sites, in the structure's order.", "The formation energy is relative to bcc K, solid Hg and solid Br₂.", "Our list of phases has no other structure of this formula, so none was compared."], "values": {"formation_energy_eV_per_atom": -1.08, "energy_above_hull_meV_per_atom": 103, "cohesive_energy_eV_per_atom": 2.27, "band_gap_eV": 0.0, "states_at_fermi_level_per_eV_per_atom": 0.07, "unenhanced_sommerfeld_coefficient_mJ_per_K2_per_mol_of_atoms": 0.17, "density_g_per_cm3": 4.84, "volume_Å3_per_atom": 33.47, "magnetic_order": "none", "formation_energy_with_spin_orbit_eV_per_atom": -1.071, "band_gap_with_spin_orbit_eV": 0.0, "states_at_fermi_level_with_spin_orbit_per_eV_per_atom": 0.07, "dimensions_of_bonding": 3, "is_polar": false, "nearest_neighbours_Å": {"Hg–Br": 2.72, "K–Br": 3.21}, "neighbours": {"K": "7 Br at 3.21 to 3.51 Å", "Hg": "5 Br (4 at 2.72 to 2.83 and 1 at 3.20 Å) [1 more Br at 3.58 Å]", "Br1": "2 Hg at 2.77 Å (180° apart) and 4 K at 3.51 Å", "Br2": "1 Hg at 2.72 Å and 3 K (1 at 3.21 and 2 at 3.32 Å)", "Br3": "3 Hg (2 at 2.83 and 1 at 3.20 Å, the nearest two 165° apart) and 2 K at 3.31 and 3.50 Å"}, "lowest_mixture_of_other_formulas": [{"formula": "K4HgBr6", "space_group": "P4/mnc", "share_of_atoms": 0.407, "formation_energy_eV_per_atom": -1.602, "structure_is_by_analogy": true}, {"formula": "KHgBr3", "space_group": "Pnma", "share_of_atoms": 0.37, "formation_energy_eV_per_atom": -1.136, "structure_is_by_analogy": true}, {"formula": "HgBr", "space_group": "I4/mmm", "share_of_atoms": 0.222, "formation_energy_eV_per_atom": -0.492, "structure_is_from": "the Materials Project"}], "energy_above_that_mixture_meV_per_atom": 103}, "structure": {"cell": {"a": 14.918, "b": 5.623, "c": 8.201, "beta": 118.86}, "sites": [["K", "4i", 0.3877, 0, 0.7175], ["Hg", "4i", 0.1221, 0, 0.8305], ["Br", "2a", 0, 0, 0], ["Br", "4i", 0.142, 0, 0.5184], ["Br", "4i", 0.3617, 0, 0.1194]], "relaxed_in": "r²SCAN+rVV10", "before_relaxation": {"source": "a calculated one from the Alexandria database", "space_group": "C2/m", "cell": {"a": 15.436, "b": 5.698, "c": 8.317, "beta": 117.01}, "sites": [["K", "4i", 0.3884, 0, 0.7102], ["Hg", "4i", 0.1267, 0, 0.8391], ["Br", "2a", 0, 0, 0], ["Br", "4i", 0.1488, 0, 0.5291], ["Br", "4i", 0.3622, 0, 0.1104]]}}, "notes_on_the_results": {"notes": ["Through its 5 Br, Hg shares edges with 2 Hg, and corners with 3 Hg (Hg–Br–Hg 165 to 180°). That count leaves out K.", "No lower state came from starting with parallel spins."], "on_the_method": {"known_error": "On compounds with a large volume per atom in our tests, it missed measured formation enthalpies by 0.06 eV per atom and volumes by 1.7% on average. Its competing phases and elements may have used any of our builds. Put on one zero, their energies agreed within 0.13 meV per atom in nine of ten, but about one magnetic run in fifty ended in another state."}}, "run_times": {"relaxation_and_ground_state": ["The learned potential PET-MAD, first guess at the structure, which DFT may not use (9 atoms): 17 s on 4 vCPUs (Intel Xeon).", "r²SCAN+rVV10 single point, 2 runs (9 atoms): 11 s (72 k-points, light settings) and 18 s (36 k-points, spin-polarised) on 4 vCPUs (Intel Xeon).", "r²SCAN+rVV10 single point, 3 runs (9 atoms): from 6 s (72 k-points, spin-polarised, light settings) to 43 s (288 k-points) on 16 vCPUs (Intel Xeon), summing to 55 s.", "r²SCAN+rVV10 relaxation (9 atoms, 135 k-points, 5 steps): 18 s on 16 vCPUs (Intel Xeon).", "r²SCAN+rVV10 single point with band energies (9 atoms, 147 k-points, bands at 216 k-points): 16 s on 16 vCPUs (Intel Xeon).", "r²SCAN+rVV10 single point with density of states (9 atoms, 75 k-points, 600-point k-mesh for the density of states): 20 s on 16 vCPUs (Intel Xeon).", "r²SCAN+rVV10+SOC single point with density of states (9 atoms, 75 k-points, 600-point k-mesh for the density of states): 41 s on 16 vCPUs (Intel Xeon).", "Together these used 43 vCPU-minutes."]}}